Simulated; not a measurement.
{"formula": "SrNiPaS3", "space_group": "Cmcm", "property": "altermagnetism and spin splitting", "method": {"name": "r²SCAN", "program": "dft", "known_error": "Its classing of a given order agreed with a second analysis for all 137 antiferromagnets in our tests, so it is as sure as the calculated order and structure."}, "notes": ["The values leave out spin–orbit coupling.", "The remaining notes are on the crystal's structure and ground state.", "Few compounds of Pa have been made, so a missing competing phase is likelier than usual.", "A partly filled 5f shell has several states in r²SCAN, and a calculation can end in one that is up to 0.1 eV per atom above the lowest, with another gap and another ranking of the magnetic orders.", "The moments on protactinium are the spins alone, without the orbital moment, which opposes the spin and is usually as large or larger. The real moments on protactinium, and their order, may be quite different, or they may vanish.", "r²SCAN puts the filled 5f levels of protactinium too high and the empty ones too low, so the real gap may be much wider than r²SCAN's.", "The ground state's two gaps alone don't show whether spin–orbit coupling has inverted the bands.", "r²SCAN can choose the wrong magnetic order, or give one to a crystal that really has none."], "structure": {"cell": {"a": 3.82, "b": 13.068, "c": 10.242}, "sites": [["Sr", "4c", 0, 0.2543, 0.25], ["Ni", "4c", 0, 0.5283, 0.25], ["Pa", "4a", 0, 0, 0], ["S", "4c", 0, 0.9309, 0.25], ["S", "8f", 0, 0.3618, 0.5777]], "relaxed_in": "r²SCAN", "starting_structure": "a calculated one from the Alexandria database"}, "values": {"is_altermagnet": false, "largest_spin_moment_within_a_sphere_μB": 0.7, "best_other_order_less_best_altermagnet_meV_per_magnetic_atom": -3.2}, "ground_state": {"method": "r²SCAN", "program": "dft", "energy_above_hull_meV_per_atom": 30, "magnetic_order": "antiferromagnetic"}, "notes_on_the_results": {"notes": ["In the calculated order, spins are parallel out to 3.82 Å, and opposed in all of the Pa–Pa pairs at 5.12 Å and in all at 6.39 Å. The real crystal's pattern can be another.", "It isn't an altermagnet, since a translation takes one spin's atoms to the other's, which makes the two spins' bands the same at every k-point. Of the orders that were searched, the best altermagnet lies 3.2 meV per Pa higher. That compares the best order of each sort on the structure and k-points of the search's rougher runs, and so leaves out what each gains by relaxing."]}}